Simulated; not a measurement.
{"formula": "BiNbO4", "space_group": "Pnna", "property": "the electronic and static permittivities, Born charges and optical vibrations at Γ", "method": {"name": "the dielectric response, starting from the crystal as relaxed in HSE06+D3", "program": "our DFT code", "run_in": "HSE06+D3", "by_quantity": ["birefringence: HSE06+D3, of the electrons alone, at long wavelengths; in size", "refractive index: HSE06+D3, of the electrons alone, at long wavelengths"], "in_general": "Perturbation theory gives the electronic permittivity and, except in most magnets, the Born charges. Where it can't take the ground state's functional, another stands in. Harmonic vibrations give the ions' part. Against measurements, r²SCAN's electronic permittivity was typically 5% off (HSE06's 2%), at worst 31% high or 66% low, and the top frequency 3%. Across 120 crystals, r²SCAN's static permittivity was typically 4% off below 20, and 21% above. Our DFT code gives the electrons' response and force constants. A repeat uses VASP. Our own scripts take slopes where runs give only forces or Berry phases, impose symmetry and sum rules, find the modes, and apply Gonze and Lee's formulas.", "caveats": ["Our DFT code calculated the response to a field and the vibrations at Γ by perturbation theory in HSE06+D3, for the relaxed crystal. The force constants come from a coarser k-mesh than usual, and are corrected by the change that r²SCAN shows between the two. The field's k-mesh was a little too coarse. So the response is corrected by two thirds of the change that r²SCAN shows from that mesh to a converged one, since HSE06's electronic permittivity changed by about that share in our tests.", "Those differ slightly, which adds to the error of any difference between the runs, and can by itself fail a check."]}, "caution": "Some of these results are doubtful; see the notes after them.", "values": {"electronic_permittivity": 5.23, "static_permittivity": null, "refractive_index": 2.288, "birefringence": 0.077, "lowest_optical_vibration_at_Γ_in_cm⁻¹": 13, "highest_vibration_at_Γ_without_the_longitudinal_shift_in_cm⁻¹": 918, "highest_vibration_at_Γ_with_the_longitudinal_shift_in_cm⁻¹": 918}, "structure": {"cell": {"a": 5.637, "b": 11.589, "c": 4.951}, "sites": [["Bi", "4c", 0.25, 0, 0.223], ["Nb", "4d", 0.6523, 0.25, 0.25], ["O", "8e", 0.083, 0.0987, 0.916], ["O", "8e", 0.1401, 0.6928, 0.0042]], "relaxed_in": "HSE06+D3", "starting_structure": "a measured one from the Crystallography Open Database"}, "notes_on_the_results": {"notes": ["Our DFT code calculated the response to a field and the vibrations at Γ by perturbation theory in HSE06+D3, for the relaxed crystal. The force constants come from a coarser k-mesh than usual, and are corrected by the change that r²SCAN shows between the two. The field's k-mesh was a little too coarse. So the response is corrected by two thirds of the change that r²SCAN shows from that mesh to a converged one, since HSE06's electronic permittivity changed by about that share in our tests. Uncorrected, its mean is 5.10.", "Electronic permittivity ε∞, with the ions held: 5.08 along a, 5.44 along b and 5.18 along c, with a mean of 5.23. Well below the gap and above the vibrations, the mean gives a refractive index of 2.288, and the birefringence is 0.077.", "Born charges in e, as means over directions: Bi +4.52 (principal values +4.05, +4.23 and +5.28), Nb +7.24, O1 −2.91 (principal values −4.76, −2.91 and −1.06), O2 −2.97 (principal values −5.45, −2.21 and −1.27).", "The static permittivity is too unsure to count as a result. A polar vibration, at 13 cm⁻¹, is too near zero to tell whether the crystal would distort, since for such a vibration a real frequency under 21 cm⁻¹ can't be told from an imaginary one. As calculated, the static permittivity would be 22.1 along a, 212 along b and 29.1 along c, with a mean of 87.9. The polar vibrations' mean frequency, weighted by what each adds and taken over inverse squares, is only roughly 17 cm⁻¹.", "Optical vibrations at Γ, without the longitudinal shift, run from 13 to 918 cm⁻¹, and number 69. The lowest one's kinetic energy is 62% Bi and 37% O, and the highest one's 97% O. With the field that a long polar wave brings, the polar vibrations reach 818 cm⁻¹ at most, so the highest frequency is still the 918 of one that isn't polar."], "on_the_method": {"caveats": ["The static permittivity is too unsure to count as a result. A polar vibration, at 13 cm⁻¹, is too near zero to tell whether the crystal would distort, since for such a vibration a real frequency under 21 cm⁻¹ can't be told from an imaginary one."]}}, "run_times": {"this_calculation": ["Our DFT code, HSE06+D3 DFPT Γ-point phonons with their ground state (24 atoms, 18 k-points): 7.2 min on 16 vCPUs (AMD EPYC).", "Our DFT code, r²SCAN DFPT Γ-point phonons with their ground state, 2 runs (24 atoms): 40 s (36 k-points) and 67 s (18 k-points) on 16 vCPUs.", "Our DFT code, HSE06 single point (24 atoms, 8 k-points): 15 s on 16 vCPUs (Intel Xeon).", "Our DFT code, HSE06 DFPT permittivity and Born charges with their ground state (24 atoms, 8 k-points): 7.7 min on 16 vCPUs (AMD EPYC).", "Our DFT code, r²SCAN DFPT permittivity and Born charges with their ground state (24 atoms, 8 k-points): 4.4 min on 4 vCPUs (Intel Xeon).", "Our DFT code, r²SCAN DFPT permittivity and Born charges with their ground state (24 atoms, 36 k-points, further k-points of its own for the field's response): 24 s on 16 vCPUs (Intel Xeon).", "Together these used 4.9 vCPU-hours."]}}